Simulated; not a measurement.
{"formula": "NpAsP", "space_group": "P4/nmm", "property": "Bader charges", "method": {"name": "r²SCAN, with Bader's analysis of the density", "program": "our DFT code", "known_error": "In our tests on over 100 crystals, our DFT code's and VASP's mean charges of an element differed by 0.01 e in the median, and by about 0.3 e at most, in perchlorates, where our DFT code's match a calculation with all the electrons."}, "notes": ["A Bader charge is not an oxidation state: in a salt it's usually smaller, and in an alloy it also counts how the atoms share the space.", "Our own script averages the atoms' charges, and gives any maximum of the density on a bond between two like atoms of a non-metal or metalloid to those atoms.", "Electrons between the atoms, as in an electride, count as an atom's unless the density has a maximum there.", "The values leave out spin–orbit coupling.", "The remaining notes are on the crystal's structure and ground state.", "A partly filled 5f shell has several states in r²SCAN, and a calculation can end in one that is up to 0.1 eV per atom above the lowest, with another gap and another ranking of the magnetic orders. In our tests, r²SCAN's volumes for metals with moments on uranium, plutonium or americium ran from 6% too small to 15% too large.", "The ground state's moments on neptunium are the spins alone, without the orbital moments that spin–orbit coupling brings. The real moments on neptunium, and their order, may be quite different, and in many such metals they vanish.", "DFT can miss strong correlation in the 5f bands of neptunium, so the real states at the Fermi level may be quite different.", "r²SCAN can give a metal moments that are too large, or that the real one lacks, and can choose the wrong order."], "caution": "The crystal's structure or ground state is in some doubt; see the notes after the results.", "values": {"mean_charges_e": {"Np": 1.66, "As": -0.45, "P": -1.21}, "mean_basin_volumes_Å3": {"Np": 19.0, "As": 20.5, "P": 22.6}}, "structure": {"origin_choice": 2, "cell": {"a": 3.906, "c": 8.134}, "sites": [["Np", "2c", 0.25, 0.25, 0.2947], ["As", "2a", 0.75, 0.25, 0], ["P", "2c", 0.25, 0.25, 0.6385]], "relaxed_in": "r²SCAN", "starting_structure": "a guess, made by putting other elements into another crystal's structure, and relaxing or resizing it with learned potentials"}, "ground_state": {"method": "r²SCAN", "program": "our DFT code", "energy_above_hull_meV_per_atom": 43, "magnetic_order": "antiferromagnetic", "kind_of_order_is_decided_in_this_method": false}, "notes_on_the_results": {"notes": ["The remaining notes are on the crystal's structure and ground state.", "The magnetic order is undecided, since the lowest states are too close to rank with confidence.", "Spin–orbit coupling takes the ground state's density of states at the Fermi level from 0.49 to 0.66 per eV per atom. So large a change may come from a sharp peak, and is then unreliable."]}, "run_times": {"this_property": ["Our DFT code, r²SCAN single point with Bader charges (12 atoms, 392 k-points, spin-polarised): 37 s on 16 vCPUs (Intel Xeon)."]}}